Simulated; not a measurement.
{"formula": "Li5Ni5Sn2O12", "space_group": "C2", "property": "effective masses", "method": {"name": "r²SCAN+U without spin–orbit coupling or phonons, as the bare bands' conductivity masses, averaged over each edge's carriers at 300 K", "program": "The DFT code and BoltzTraP2 26.3.1"}, "notes": ["A carrier's mass is the harmonic mean over directions.", "The distance to the next band is the least at one k-point, among the states within 0.1 eV of the edge.", "The moments are held in their order, which a real crystal may have lost at 300 K. Another order, even of nearly the same energy, can halve or double a heavy mass.", "Values are capped at 50 mₑ. A heavier mass is only rough, and the interpolation's noise can make it far too light.", "These masses can depend strongly on the U, and with the same U two codes differed by a quarter in one of our tests. Real carriers in such a crystal may hop as small polarons, which are left out.", "The remaining notes are on the crystal's structure and ground state.", "In our tests on oxides of divalent Mn or Ni, the gap in r²SCAN with a U was mostly too narrow, by up to 1.8 eV.", "r²SCAN+U can choose the wrong magnetic order, or give one to a crystal that really has none."], "caution": "Some of these results are doubtful; see the notes after them.", "structure": {"cell": {"a": 5.155, "b": 8.952, "c": 9.855, "beta": 100.76}, "sites": [["Li", "2a", 0, 0, 0], ["Li", "4c", 0.2482, 0.4755, 0.2511], ["Li", "4c", 0.2485, 0.8381, 0.2456], ["Ni", "2a", 0, 0.3352, 0], ["Ni", "2b", 0, 0.4912, 0.5], ["Ni", "2b", 0, 0.8249, 0.5], ["Ni", "4c", 0.2489, 0.1599, 0.2474], ["Sn", "2a", 0, 0.668, 0], ["Sn", "2b", 0, 0.1581, 0.5], ["O", "4c", 0.1081, 0.4962, 0.8831], ["O", "4c", 0.113, 0.1817, 0.886], ["O", "4c", 0.123, 0.6571, 0.38], ["O", "4c", 0.1259, -0.0018, 0.3767], ["O", "4c", 0.1248, 0.8208, 0.8735], ["O", "4c", 0.1282, 0.3199, 0.3798]], "relaxed_in": "r²SCAN+U (U = 2.4 eV on Ni)", "starting_structure": "a calculated one from the Materials Project"}, "values": {"electron_mass_mₑ": 5.8, "electron_masses_by_direction_mₑ": {"along b": 2.1, "at 13° from a": 30, "at 13° from the normal to the ab plane": "over 50"}, "electron_density_of_states_mass_mₑ": 8.1, "effective_density_of_conduction_states_at_300_K_per_cm3": 5.7e+20, "distance_to_the_next_conduction_band_of_its_spin_eV": 1.87, "hole_mass_mₑ": 9.7, "hole_masses_by_direction_mₑ": {"at 29° from the normal to the bc plane": 4.6, "at 4° from [10−1]": 16, "along b": 35}, "hole_density_of_states_mass_mₑ": 9.7, "effective_density_of_valence_states_at_300_K_per_cm3": 7.6e+20, "distance_to_the_next_valence_band_of_its_spin_eV": 0.06}, "ground_state": {"method": "r²SCAN+U", "program": "dft", "energy_above_hull_meV_per_atom": 16, "magnetic_order": "antiferromagnetic"}, "notes_on_the_results": {"notes": ["Electrons: 2.10 mₑ along b, 30.5 at 13° from a and 95 at 13° from the normal to the ab plane, with a harmonic mean of 5.78. Their density-of-states mass, with all bands and valleys, is 8.06 mₑ. At the edge's own wavevector, the next band of its spin lies 1.97 eV higher. Among the states within 0.1 eV of the edge, that vertical distance falls to about 1.87 eV.", "HSE06 puts a band edge in another valley, so the masses may differ from these.", "The gap of these bands, 0.71 eV, is well under HSE06's, 1.96, but HSE06 can overstate the gaps of such compounds, so either may be the nearer.", "The magnetic cell is twice as large as the crystal's primitive cell. That folds the bands, so the next band can be the same one, brought from another wavevector."], "on_the_method": {"known_error": "We have no test on magnets or on bands as narrow as its electrons' and holes', whose masses depend strongly on the functional and the U, and whose real carriers often hop as small polarons."}}, "run_times": {"this_property": ["r²SCAN+U single point with band energies, 9 runs (48 atoms, 120 k-points, spin-polarised): from 3.3 min (bands at 1 k-point) to 9.5 min (bands at 160 k-points) on 16 vCPUs (Intel Xeon), summing to 56 min.", "BoltzTraP2, band interpolation and Boltzmann transport (48 atoms, 14 bands, 367 irreducible k-points): 11 s on 4 vCPUs (AMD EPYC).", "Together these used 15 vCPU-hours."]}}